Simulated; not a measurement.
{"formula": "InAl3Sb4", "space_group": "P-43m", "property": "point defect", "of": {"defect": "Sb on In's site"}, "method": {"name": "HSE06 supercell at one k-point, with the atoms held where r²SCAN+rVV10 left them after a search in PBEsol, and corrected for its size", "program": "VASP 6.6.1, with our DFT code for the band gap and the permittivities, and pydefect 0.10.1 for the correction", "known_error": "This sort of defect wasn't checked systematically, but donors' levels deeper than 0.1 eV were 0.3 eV from measured ones on average, and anion vacancies' 0.5 eV."}, "notes": ["Charges from +2 to 0 were calculated, in a supercell of 48 atoms whose images lie 10.8 Å apart. There, at one mean-value k-point, away from Γ, VASP relaxed seven defect structures with PBEsol, and then, with r²SCAN+rVV10, the best at each charge that the defect held. A relaxation stops, often at its first step in the second functional, once it is predicted to gain under 4 meV more in the first or 8 meV in the second, and that gain is counted. One that runs out of steps may have up to 50 meV left. The size correction (after Kumagai and Oba) uses a static permittivity of 12.5.", "Only the nearest neighbours are listed, so longer bonds may be left out.", "The remaining notes are on the crystal's structure and ground state.", "Without spin–orbit coupling, a narrow gap in r²SCAN+rVV10 of a compound of Sb, Te, Hg or Tl can be too wide as well as too narrow.", "With spin–orbit coupling a gap in r²SCAN+rVV10 is usually too narrow, so it needn't be nearer the real one than the gap without."], "caution": "Some of these results are doubtful; see the notes after them.", "structure": {"cell": {"a": 6.245}, "sites": [["In", "1a", 0, 0, 0], ["Al", "3c", 0, 0.5, 0.5], ["Sb", "4e", 0.2582, 0.2582, 0.2582]], "relaxed_in": "r²SCAN+rVV10", "starting_structure": "an ordered model of a disordered alloy, made by putting other elements into a structure from the Materials Project or the Crystallography Open Database and relaxing it with the learned potential PET-OMat"}, "values": {"host_band_gap_eV": 1.51, "stable_charges": [2, 1, 0], "further_charges_may_be_stable": true, "transition_levels": [{"charges": "+2/+1", "above_valence_band_eV": 0.58, "below_conduction_band_eV": 0.93}, {"charges": "+1/0", "above_valence_band_eV": 0.95, "below_conduction_band_eV": 0.56}]}, "ground_state": {"method": "r²SCAN+rVV10", "program": "our DFT code", "energy_above_hull_meV_per_atom": 6, "magnetic_order": "none"}, "notes_on_the_results": {"notes": ["VASP then ran HSE06 on three of the defect's structures and on the perfect cell, with the atoms held. Those are the states that were stable in r²SCAN or might become so, and the hybrid hasn't tested any other charge. The valence-band top is the perfect cell's highest level, moved by r²SCAN's step from its k-point to the true top, and the gap of 1.5 eV is HSE06's by our DFT code. These values leave out spin–orbit coupling, which narrows the ground state's gap by 0.21 eV.", "As the Fermi level rises through the gap, the defect's charge goes from +2 to +1, then 0. (+2/+1) lies 0.58 eV above the valence-band top and 0.93 eV below the conduction-band bottom. (+1/0) lies 0.95 eV above the valence-band top and 0.56 eV below the conduction-band bottom. No negative state was found to be stable in the gap.", "Counting from the valence-band top, the study from r²SCAN+rVV10's energies, in the same gap, has (+2/+1) at 0.46 eV; (+1/0) at 0.86 eV.", "At a charge of +2, it has 4 Sb at 2.83 Å, where In had 4 Sb at 2.79 Å. At a charge of +1, with one unpaired electron and 77% of the atoms' spin on five Sb, it has 4 Sb at 2.88 Å, where In had 4 Sb at 2.79 Å. At a charge of 0, it has 4 Sb at 2.93 Å, where In had 4 Sb at 2.79 Å.", "No run was made at a negative charge, since the search stops where PBEsol shows no level of the defect's own for more electrons, so such a state isn't ruled out."]}, "run_times": {"this_property": ["Our DFT code, r²SCAN single point, 2 runs (8 atoms): 6 s (54 k-points) and 9 s (256 k-points) on 4 vCPUs (AMD EPYC).", "Our DFT code, r²SCAN single point with band energies, 3 runs (8 atoms): from 7 s (54 k-points, bands at 19 k-points) to 7 s (5×5×5 k-mesh, bands at 4 k-points) on 4 vCPUs (AMD EPYC), summing to 21 s.", "Our DFT code, HSE06 single point (8 atoms, 54 k-points): 21 s on 16 vCPUs (AMD EPYC).", "Our DFT code, r²SCAN DFPT Γ-point phonons, permittivity and Born charges with their ground state (8 atoms, 5×5×5 k-mesh, 7×7×7 k-mesh for the density and further k-points of its own for the field's response): 38 s on 16 vCPUs (AMD EPYC).", "pydefect, finite-size charge corrections, 7 runs: 2 to 3 s each on 4 vCPUs (AMD EPYC), summing to 16 s.", "Its runs, timed or not, include those on the perfect crystal, and the semilocal search for the defect's structures."]}}